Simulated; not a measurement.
{"formula": "Pd3Ag2Al", "space_group": "Cmmm", "property": "optical response and colour of a metal", "method": {"name": "r²SCAN", "program": "dft", "known_error": "In our tests on 21 metals, its reflectance near 633 nm missed the measured one by 4 percentage points in the median, but by 19 to 28 in copper, TiN and AuAl₂, and in an earlier test by 38 in VN."}, "notes": ["The spectrum is that of independent particles, without local fields or spin–orbit coupling. The free electrons' damping isn't calculated, but taken as 0.1 eV. The transitions between bands are smeared by 0.1 eV, and their lifetimes, which would smooth peaks and dips, are left out.", "A reflectance is a flat surface's at normal incidence, and the colour is that of its mirror reflection in daylight. They and ε are means over polarisations. The film is free-standing and has that mean ε, and the sunlight is AM1.5G. The sphere is far smaller than the wavelength, and a value for a range is a mean over photon energy.", "r²SCAN puts the filled d bands of Ag too high, so any transitions from them begin too low, in a true metal by some tenths of an eV.", "The lowest plasmon is taken as the first energy at which ε₁ rises through zero with an ε₂ under 2, or under 5 if that zero is sharp."], "structure": {"cell": {"a": 4.19, "b": 12.551, "c": 7.031}, "sites": [["Pd", "4k", 0, 0, 0.2637], ["Pd", "8n", 0, 0.326, 0.2789], ["Ag", "2b", 0.5, 0, 0], ["Ag", "2c", 0.5, 0, 0.5], ["Ag", "4i", 0, 0.1666, 0], ["Al", "4j", 0, 0.1604, 0.5]], "relaxed_in": "r²SCAN", "starting_structure": "a calculated one from the Alexandria database"}, "values": {"unscreened_plasma_energy_of_free_electrons_eV": 5.67, "least_unscreened_plasma_energy_over_polarisations_eV": 4.81, "polarisation_of_plasmon_and_onset": "along c", "lowest_plasmon_eV": null, "interband_onset_eV": null, "reflectance_percent": {"450 nm": 55, "550 nm": 56, "633 nm": 62, "650 nm": 64}, "permittivity_at_633_nm": {"ε1": -7.2, "ε2": 12}, "interband_ε2": {"0.5 eV": 60, "0.75 eV": 32, "1 eV": 23, "1.25 eV": 21, "1.5 eV": 18, "2 eV": 12, "3 eV": 8.6, "5 eV": 4.9}, "plasmonic_quality_−ε1/ε2_at_633_nm": 0.59, "colour_CIELAB": {"L*": 80, "a*": 2, "b*": 2, "C*": 2}, "sunlight_absorbed_by_an_opaque_piece_percent": 33, "daylight_through_a_10_nm_film_percent": 32, "width_of_hyperbolic_range_eV": 0.0, "absorption_of_a_small_sphere_in_water_um2_per_um3": {"400 to 700 nm": 23, "700 to 1350 nm": 4.7}, "mean_interband_ε2_from_800_to_2500_nm": 27}, "ground_state": {"method": "r²SCAN", "program": "dft", "energy_above_hull_meV_per_atom": 23, "magnetic_order": "none"}, "notes_on_the_results": {"notes": ["The free electrons' plasma energy is 5.67 eV (5.5 along a, 4.8 along b and 6.6 along c). The plasmon is given for light polarised along c, where the crystal conducts best. That polarisation's ε₁ first rises through zero at 6.23 eV, but with an ε₂ of 3.5 that is too damped to count as a plasmon. With such a loss a zero counts only if its width is under a fifth of its energy, and this one's width is more than that energy. That polarisation has no plasmon up to 24 eV.", "For light polarised along c, the ε₂ of the transitions between bands is already over 1 at 0.3 eV, the lowest energy that is looked at, so no onset is given.", "At 633 nm, depending on the polarisation, it reflects 57% along a, 60% along b and 67% along c, a contrast of 10 points.", "The absorption of a small sphere of it in water has no strong, clear peak between 0.5 and 5 eV, but rises to 75 μm² per μm³ by 5 eV. The sphere's plasmon needs ε₁ near −3.5 and a small ε₂.", "From 5.82 eV to 6.23 eV, ε₁ is negative for one polarisation and positive for another, and that is the widest of several such stretches. But to count as hyperbolic it has to be larger in size than ε₂ in both, and no such range is 0.05 eV wide. Within that stretch it comes nearest at 6.04 eV, where ε is −0.09 + 3.9i along a, 0.09 + 4.0i along b and −0.04 + 3.7i along c."]}, "run_times": {"this_property": ["r²SCAN single point with independent-particle optics (12 atoms, 324 k-points, 184 bands, k·p interpolation between the k-points): 3.5 min on 4 vCPUs (Intel Xeon)."]}}